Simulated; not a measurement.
{"formula": "K2Os(OH)6", "space_group": "P-1", "property": "relaxed structure and formation energy", "method": {"name": "r²SCAN", "program": "dft", "known_error": "On oxides and halides in our tests, it missed measured formation enthalpies by 0.07 eV per atom and volumes by 1% on average. Its competing phases and elements may have used any of our builds. Put on one zero, their energies agreed within 0.13 meV per atom in nine of ten, but about one magnetic run in fifty ended in another state."}, "notes": ["A learned potential took the relaxation's first steps, and DFT finished it. No distortion of lower symmetry was looked for, except any that an order of spins or orbitals brings, so the crystal may be unstable against one.", "The values with spin–orbit coupling rest on a further run, with no atom moved and the spins started along c. All the others leave it out.", "The hull is built from a list of measured and predicted phases of these elements, in the same method. Most of those were relaxed by a learned potential and then loosely by DFT, which in a few left the potential's cell as it was.", "In our tests the cohesive energies of 22 transition metals missed by 0.4 eV per atom on average, and a compound carries its elements' errors in proportion.", "The formation energy leaves out zero-point energy, which matters with so much hydrogen.", "A label such as O1 counts that element's sites, in the structure's order.", "The formation energy is relative to bcc K, hcp Os, O₂ molecules and H₂ molecules.", "Our list of phases has no other structure of this formula, so none was compared.", "Its gap is called direct or indirect in the zone of the magnetic cell, which is twice as large as the crystal's primitive cell and folds its bands.", "The magnetic orders were compared without spin–orbit coupling, which is strong on Os, and can change which is lowest.", "r²SCAN can choose the wrong magnetic order, or give one to a crystal that really has none."], "caution": "Some of these results are doubtful; see the notes after them.", "structure": {"cell": {"a": 5.23, "b": 5.605, "c": 5.649, "alpha": 68.47, "beta": 77.14, "gamma": 83.74}, "sites": [["K", "2i", 0.2583, 0.3538, 0.3101], ["Os", "1a", 0, 0, 0], ["O", "2i", 0.1952, 0.8706, 0.2995], ["O", "2i", 0.2101, 0.7584, 0.8308], ["O", "2i", 0.2685, 0.2689, 0.8049], ["H", "2i", 0.207, 0.8249, 0.6452], ["H", "2i", 0.2238, 0.4302, 0.8363], ["H", "2i", 0.3809, 0.8378, 0.237]], "relaxed_in": "r²SCAN", "before_relaxation": {"source": "a calculated one from the Open Quantum Materials Database", "space_group": "R-3", "cell": {"a": 6.383, "c": 12.355}, "sites": [["K", "6c", 0, 0, 0.2898], ["Os", "3a", 0, 0, 0], ["O", "18f", 0.0412, 0.467, 0.7629], ["H", "18f", 0.0049, 0.5748, 0.8079]]}}, "values": {"formation_energy_eV_per_atom": -1.244, "energy_above_hull_meV_per_atom": 30, "cohesive_energy_eV_per_atom": 3.97, "band_gap_eV": 0.91, "gap_is_direct": false, "least_direct_gap_eV": 0.99, "density_g_per_cm3": 4.1, "volume_Å3_per_atom": 10.01, "magnetic_order": "antiferromagnetic", "kind_of_order_is_decided_in_this_method": true, "net_moment_μB_per_formula_unit": 0.0, "formation_energy_with_spin_orbit_eV_per_atom": -1.246, "band_gap_with_spin_orbit_eV": 0.86, "dimensions_of_bonding": 3, "is_polar": false, "nearest_neighbours_Å": {"O–H": 0.98, "Os–O": 2.0, "K–O": 2.67}, "neighbours": {"K": "10 O at 2.67 to 3.32 Å [1 more O at 3.54 Å]", "Os": "6 O (2 at 2.00 and 4 at 2.03 Å) [OsO₆ octahedron]", "O1 and O2": "1 H at 0.98 Å, 1 Os at 2.03 Å and 3 K at 2.79 to 2.93 Å", "O3": "1 H at 0.98 Å, 1 Os at 2.00 Å and 4 K (1 at 2.67 and 3 at 3.05 to 3.32 Å)", "H1, H2 and H3": "1 O at 0.98 Å, facing 1 O at 1.82 to 1.89 Å (O–H···O 166 to 167°)"}, "shortest_distances_of_other_pairs_Å": {"K–Os": 3.61, "K–K": 3.69}, "lowest_mixture_of_other_formulas": [{"formula": "KOH·2H2O", "space_group": "Fdd2", "share_of_atoms": 0.72, "formation_energy_eV_per_atom": -1.222, "structure_is_from": "the Materials Project"}, {"formula": "KOsO3", "space_group": "Pn-3", "share_of_atoms": 0.267, "formation_energy_eV_per_atom": -1.479, "structure_is_from": "Alexandria"}, {"formula": "Os", "share_of_atoms": 0.013}], "energy_above_that_mixture_meV_per_atom": 30}, "notes_on_the_results": {"notes": ["The crystal's relaxation began in space group R-3 with 15 atoms in the primitive cell, and didn't keep that symmetry.", "Without a U, the gap in r²SCAN of a compound with moments on an open d shell can be several times too narrow.", "By the formula's charges, its Os has four 5d electrons, and in an octahedron spin–orbit coupling usually leaves such an ion with no moment (J = 0). So the real crystal may well have no moments on Os, and no order of them. In our tests K₂OsBr₆ and Ba₂YIrO₆ kept their moments even with the coupling, though both are really non-magnetic (Warzanowski et al., doi:10.1103/PhysRevB.108.125120, 2023; and Hammerath et al., arXiv:1707.06027, 2017)."]}, "run_times": {"relaxation_and_ground_state": ["The learned potential PET-MAD, first guess at the structure, which DFT may not use (15 atoms): 12 s on 4 vCPUs (AMD EPYC).", "r²SCAN single point, 3 runs (15 atoms, spin-polarised): from 12 s (4×4×4 k-mesh) to 17 s (175 k-points, light settings) on 4 vCPUs (Intel Xeon), summing to 44 s.", "r²SCAN single point, 8 runs (spin-polarised): from 4 s (15 atoms, 175 k-points, light settings) to 27 s (30 atoms, 100 k-points, light settings) on 16 vCPUs, summing to 93 s.", "r²SCAN relaxation (15 atoms, 7×7×7 k-mesh, spin-polarised, 7 steps): 1.7 min on 16 vCPUs (Intel Xeon).", "r²SCAN single point (15 atoms, 175 k-points, light settings): 6 s on 4 vCPUs (Intel Xeon).", "r²SCAN single point, 13 runs (spin-polarised): from 10 s to 31 s (both of those: 30 atoms, 108 k-points, light settings) on 16 vCPUs, summing to 3.8 min.", "r²SCAN relaxation, 5 runs (spin-polarised): from 14 s (15 atoms, 120 k-points, 2 steps) to 66 s (15 atoms, 150 k-points, 18 steps) on 16 vCPUs, summing to 3.0 min.", "r²SCAN single point, 19 runs (spin-polarised): from 22 s to 6.3 min (both of those: 30 atoms, 48 k-points, light settings) on 4 vCPUs (Intel Xeon), summing to 32 min.", "r²SCAN single point (30 atoms, 192 k-points, spin-polarised): 34 s on 16 vCPUs (Intel Xeon).", "r²SCAN relaxation, 3 runs (30 atoms, 75 k-points, spin-polarised): from 32 s (2 steps) to 83 s (5 steps) on 16 vCPUs (Intel Xeon), summing to 2.5 min.", "r²SCAN single point with band energies, 2 runs (30 atoms, 144 k-points, spin-polarised): 41 s (bands at 30 k-points) and 2.7 min (bands at 274 k-points) on 16 vCPUs (Intel Xeon).", "r²SCAN single point with band energies (30 atoms, 45 k-points, bands at 13 k-points, spin-polarised): 1.8 min on 4 vCPUs (Intel Xeon).", "r²SCAN+SOC single point with band energies (30 atoms, 45 k-points, bands at 13 k-points): 2.1 min on 16 vCPUs (Intel Xeon).", "Together these used 7.2 vCPU-hours."]}}